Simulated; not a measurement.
{"formula": "Sc2RuAl3", "space_group": "P6_3/mmc", "property": "surface energy and work function", "of": {"face": "(1 0 -1 0)", "termination": "Sc2Al, with 2 Al at 0.77 Å beneath it as cut"}, "method": {"name": "r²SCAN on a slab", "program": "dft", "known_error": "In our r²SCAN tests on four faces of Fe and Ni, work functions were 0.25 to 1.0 eV too low, and Fe's mean surface energy matched measurement; other magnets' are untested."}, "notes": ["The slab was started in the crystal's magnetic order, and no other was tried at the face.", "The surface stress is rough: in our test on one face of a metal, it went from 0.8 to 1.9 N/m with the mesh and the thickness.", "The cut breaks 26.6 Sc–Al (3.02 to 3.12 Å), 8.9 Al–Al (2.67 Å), 8.9 Sc–Ru (3.08 Å) and 8.9 Sc–Sc (3.19 Å) bonds per nm², for the two new faces together.", "The slab is bare and stoichiometric. A learned potential (PET-OMat) chose its cut and starting positions, from which r²SCAN relaxed it. A reconstruction may have been missed, and no other thickness was tried."], "caution": "The crystal's structure or ground state is in some doubt; see the notes after the results.", "structure": {"cell": {"a": 5.281, "c": 8.528}, "sites": [["Sc", "4f", "1/3", "2/3", 0.0546], ["Ru", "2a", 0, 0, 0], ["Al", "6h", 0.8353, 0.6706, 0.25]], "relaxed_in": "r²SCAN", "starting_structure": "a calculated one from the Materials Project", "slab": {"atoms": 36, "thickness_A": 13.7, "surface_cell": {"a": 5.28, "b": 8.53, "gamma": 90.0}}}, "values": {"surface_energy_J_per_m2": 1.49, "work_function_eV": 3.48, "tensile_surface_stress_averaged_over_directions_N_per_m": 1.9, "outer_atoms_move_out_from_slab_middle_A": {"Al": 0.04, "Sc": -0.16}}, "ground_state": {"method": "r²SCAN", "program": "dft", "energy_above_hull_meV_per_atom": 0, "magnetic_order": "ferromagnetic", "kind_of_order_is_decided_in_this_method": false}, "notes_on_the_results": {"notes": ["The remaining notes are on the crystal's structure and ground state.", "The magnetic order is undecided, since the lowest states are too close to rank with confidence. DFT often gives a metal weak moments that the real one lacks, so this one's may not be real."]}, "run_times": {"this_property": ["The learned potential PET-OMat, first guess at the structure, which DFT may not use (12 atoms): 11 s on 4 vCPUs (AMD EPYC).", "The learned potential PET-OMat, screening and relaxations of candidate slabs, 3 runs (at most 96 atoms): from 41 s (1 face) to 5.3 min (12 faces) on 16 vCPUs, summing to 7.3 min.", "r²SCAN relaxation in a fixed cell, 5 runs (spin-polarised, cell with vacuum): from 53 s (24 atoms, 49 k-points, 5 steps) to 6.9 min (72 atoms, 16 k-points, 5 steps) on 16 vCPUs (AMD EPYC), summing to 19 min.", "r²SCAN single point, 10 runs (spin-polarised): from 29 s (12 atoms, 968 k-points) to 9.7 min (72 atoms, 36 k-points, cell with vacuum) on 16 vCPUs (AMD EPYC), summing to 35 min.", "Together these used 16 vCPU-hours.", "These runs were for 5 cuts of its faces together."]}}